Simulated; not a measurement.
{"formula": "La4GaSbN", "space_group": "Cmcm", "property": "Bader charges", "method": {"name": "r²SCAN+rVV10, with Bader's analysis of the density", "program": "our DFT code", "known_error": "In our tests on over 100 crystals, our DFT code's and VASP's mean charges of an element differed by 0.01 e in the median, and by about 0.3 e at most, in perchlorates, where our DFT code's match a calculation with all the electrons."}, "notes": ["Sites are numbered by element in the order of the structure's list, and are given only where an element's atoms differ by 0.05 e or more.", "A Bader charge is not an oxidation state: in a salt it's usually smaller, and in an alloy it also counts how the atoms share the space.", "Our own script averages the atoms' charges, and gives any maximum of the density on a bond between two like atoms of a non-metal or metalloid to those atoms.", "Electrons between the atoms, as in an electride, count as an atom's unless the density has a maximum there.", "The values leave out spin–orbit coupling."], "caution": "The crystal's structure or ground state is in some doubt; see the notes after the results.", "structure": {"cell": {"a": 6.962, "b": 16.434, "c": 6.996}, "sites": [["La", "4c", 0, 0.0778, 0.25], ["La", "4c", 0, 0.4132, 0.25], ["La", "8d", 0.25, 0.25, 0], ["Ga", "4c", 0, 0.8837, 0.25], ["Sb", "4c", 0, 0.6081, 0.25], ["N", "4c", 0, 0.2365, 0.25]], "relaxed_in": "r²SCAN+rVV10", "starting_structure": "a calculated one from the Alexandria database"}, "values": {"mean_charges_e": {"La": 1.37, "Ga": -1.84, "Sb": -1.83, "N": -1.81}, "charges_of_unlike_sites_e": {"La1": 1.46, "La2": 1.34, "La3": 1.34}, "mean_basin_volumes_Å3": {"La": 25.1, "Ga": 40.5, "Sb": 44.6, "N": 14.7}}, "ground_state": {"method": "r²SCAN+rVV10", "program": "our DFT code", "energy_above_hull_meV_per_atom": 70, "magnetic_order": "none"}, "notes_on_the_results": {"notes": ["The remaining notes are on the crystal's structure and ground state.", "Started from a learned potential's guess instead, DFT relaxes the crystal into another form, with space group Cmcm and 28.89 Å³ per atom, which is 7 meV per atom lower, and which the energy above the hull doesn't count."]}, "run_times": {"this_property": ["Our DFT code, r²SCAN+rVV10 single point with Bader charges (14 atoms, 216 k-points): 22 s on 16 vCPUs (AMD EPYC)."]}}